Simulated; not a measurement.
{"formula": "Au8Ga2Ge", "space_group": "C2/m", "property": "Mössbauer parameters", "of": {"nucleus": "197Au"}, "method": {"name": "r²SCAN", "program": "dft", "known_error": "Those of linear gold(I) were 11 to 38% too small, and those of square-planar gold(III) up to 1.9 mm/s off, most of all where the measured one is near zero."}, "notes": ["Spin–orbit coupling is left out, which can move the gradients at and beside Au. In our tests it moved some heavy elements' by next to nothing, and Bi's in Bi₂Se₃ by over half.", "Where the asymmetry is near 1, the signs and Vzz's axis say little.", "The line was fitted to shifts from −1.47 to +2.45 mm/s, so one outside that range may be further off."], "structure": {"cell": {"a": 15.561, "b": 3.304, "c": 7.757, "beta": 92.93}, "sites": [["Au", "4i", 0.0961, 0, 0.5295], ["Au", "4i", 0.1566, 0, 0.8868], ["Au", "4i", 0.2576, 0, 0.353], ["Au", "4i", 0.4831, 0, 0.7292], ["Ga", "4i", 0.3332, 0, 0.8511], ["Ge", "2a", 0, 0, 0]], "relaxed_in": "r²SCAN", "starting_structure": "a calculated one from the Alexandria database"}, "values": {"sites": {"Au1": {"isomer_shift_mm_per_s": null, "quadrupole_splitting_mm_per_s": -1.0, "Vzz_1e21_V_per_m2": -9.37, "asymmetry": 0.13, "Vzz_axis": "at 50° to its shortest bond (to Au)"}, "Au2": {"isomer_shift_mm_per_s": null, "quadrupole_splitting_mm_per_s": -1.82, "Vzz_1e21_V_per_m2": -17.0, "asymmetry": 0.26, "Vzz_axis": "at 48° to its shortest bond (to Ga)"}, "Au3": {"isomer_shift_mm_per_s": null, "quadrupole_splitting_mm_per_s": 0.74, "Vzz_1e21_V_per_m2": 6.04, "asymmetry": 0.98}, "Au4": {"isomer_shift_mm_per_s": null, "quadrupole_splitting_mm_per_s": -1.25, "Vzz_1e21_V_per_m2": -11.3, "asymmetry": 0.51, "Vzz_axis": "at 53° to its shortest bond (to Ga)"}}}, "ground_state": {"method": "r²SCAN", "program": "dft", "energy_above_hull_meV_per_atom": 55, "magnetic_order": "none"}, "notes_on_the_results": {"notes": ["The parameters are for atoms at rest. Velocities are for the γ ray of 77.3 keV. The splitting has the sign of eQVzz, for the ground level's tabulated quadrupole moment Q of +547 mb (Stone, IAEA, INDC(NDS)-0833, 2021). A site's number counts its element's sites in the structure's order.", "At Au1 the isomer shift comes out as +0.28 mm/s.", "At Au2 the isomer shift comes out as +2.96 mm/s.", "At Au3 the isomer shift comes out as +1.05 mm/s.", "At Au3 the asymmetry is so near 1 that the quadrupole splitting and Vzz have no sign.", "At Au4 the isomer shift comes out as +2.46 mm/s.", "By Löwdin's projections in the DFT code, Au1's d orbitals hold 9.77 electrons, and dxy + dx²−y² − (dxz + dyz)/2 − dz² is +0.02, with z along the axis of Vzz; Au2's d orbitals hold 9.64 electrons, and dxy + dx²−y² − (dxz + dyz)/2 − dz² is +0.06, with z along the axis of Vzz; Au4's d orbitals hold 9.66 electrons, and dxy + dx²−y² − (dxz + dyz)/2 − dz² is +0.05, with z along the axis of Vzz. These counts move charge from anions to cations, so they compare only between sites with like neighbours, and to about 0.03 electron. A positive imbalance makes Vzz more positive, but uneven p orbitals, which aren't counted, often outweigh it.", "The isomer shift is against a source in Pt, from the density at the nucleus by a straight line that is fitted to the measured shifts of 12 sites. It misses those by nearly a fifth of their range, so the shift isn't given as a value."]}, "run_times": {"this_property": ["r²SCAN single point with electric field gradients (11 atoms, 960 k-points): 56 s on 16 vCPUs (Intel Xeon).", "r²SCAN single point with electric field gradients on a coarser k-mesh as a check (11 atoms, 540 k-points): 52 s on 4 vCPUs (Intel Xeon).", "r²SCAN single point (11 atoms, 540 k-points): 34 s on 16 vCPUs (Intel Xeon).", "Together these used 27 vCPU-minutes."]}}